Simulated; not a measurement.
{"formula": "La3Ru4Si12", "space_group": "Cmce", "property": "electric field gradients and quadrupole couplings", "method": {"name": "r²SCAN", "program": "dft", "known_error": "In our tests on 74 crystals, 83 quadrupole couplings of various elements lay typically 10% from the measured ones, and within 25% four times in five, though small ones can be far off."}, "notes": ["The gradients are for atoms at rest. Vzz is the tensor's principal value of largest size. A coupling is the size of eQVzz/h, for the isotope's tabulated quadrupole moment Q (Stone, IAEA, INDC(NDS)-0833, 2021). A site's number counts its element's sites in the structure's order."], "caution": "Some of these results are doubtful; see the notes after them.", "values": {"sites": {"La1": {"Vzz_1e21_V_per_m2": -6.41, "asymmetry": 0.02, "Vzz_axis": "along a (towards a neighbouring Ru)", "isotope": "139La", "quadrupole_coupling_size_MHz": 31.9, "highest_NQR_line_MHz": 6.84}, "La2": {"Vzz_1e21_V_per_m2": 7.43, "asymmetry": 0.07, "Vzz_axis": "at 66° to its shortest bond (to Si)", "isotope": "139La", "quadrupole_coupling_size_MHz": 37.0, "highest_NQR_line_MHz": 7.92}, "Ru1": {"Vzz_1e21_V_per_m2": -5.94, "asymmetry": 0.18, "isotope": "101Ru", "quadrupole_coupling_size_MHz": 66.1, "highest_NQR_line_MHz": 19.7}, "Ru2": {"Vzz_1e21_V_per_m2": 4.23, "asymmetry": 0.41, "isotope": "101Ru", "quadrupole_coupling_size_MHz": 47.0, "highest_NQR_line_MHz": 13.7}, "Si1": {"Vzz_1e21_V_per_m2": -2.01, "asymmetry": 0.87}, "Si2": {"Vzz_1e21_V_per_m2": -6.12, "asymmetry": 0.8}, "Si3": {"Vzz_1e21_V_per_m2": -3.8, "asymmetry": 0.58}, "Si4": {"Vzz_1e21_V_per_m2": -3.83, "asymmetry": 0.6}}}, "structure": {"cell": {"a": 18.662, "b": 8.314, "c": 8.317}, "sites": [["La", "4a", 0, 0, 0], ["La", "8e", 0.25, 0.2464, 0.25], ["Ru", "8d", 0.1673, 0, 0], ["Ru", "8f", 0, 0.1251, 0.6251], ["Si", "8d", 0.2948, 0, 0], ["Si", "8f", 0, 0.1639, 0.3361], ["Si", "16g", 0.1167, 0.0038, 0.7241], ["Si", "16g", 0.1167, 0.2241, 0.5041]], "relaxed_in": "r²SCAN", "starting_structure": "a guess, made by putting other elements into another crystal's structure, and relaxing or resizing it with learned potentials"}, "ground_state": {"method": "r²SCAN", "program": "dft", "energy_above_hull_meV_per_atom": 65, "magnetic_order": "none"}, "notes_on_the_results": {"notes": ["At Ru1, Ru2, Si1, Si2, Si3 and Si4, a coarser mesh of k-points may change the gradient by up to a quarter, or by 0.04 × 10²¹ V/m² where it is small.", "Where the asymmetry is near 1, Vzz's sign and axis say little."]}, "run_times": {"this_property": ["r²SCAN single point with electric field gradients, 2 runs (38 atoms): 31 s (90 k-points) and 40 s (200 k-points) on 16 vCPUs (Intel Xeon)."]}}